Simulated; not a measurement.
{"formula": "MnBO3", "space_group": "C2/c", "property": "phonon spectrum", "method": {"name": "harmonic phonons by finite displacements in r²SCAN+U", "program": "The DFT code for the forces and phonopy 4.13 for the interpolation, with our own scripts for the force constants and sums", "known_error": "In our tests of r²SCAN on magnetic insulators, mostly with a U, the highest optical frequency at Γ, without any longitudinal shift, was typically 1% from the measured one and at worst 35% (17 crystals), and the entropy, which lacks the spins' part, up to 22% too low (4)."}, "notes": ["The force constants are from frozen waves at 6 distinct wavevectors, on a superlattice that is at least 9 Å across.", "The LO–TO splitting is from Born charges and ε∞ found by perturbation theory with PBEsol+U, on the crystal as relaxed in PBEsol+U, with a U of 3.9 eV on Mn, so the longitudinal modes and the highest frequency are less sure than the rest.", "The optical frequencies at Γ are without the shift of the longitudinal modes.", "On a superlattice under 10 Å across the displacements may be off by 5% or more, since it has few of the long waves on which they rest.", "The sums over the modes are given whether or not the crystal survives to each temperature, and leave out anharmonicity, thermal expansion and the spins' part.", "An instability between the calculated wavevectors could be missed, as could a weak one to a uniform strain.", "The Debye temperature is that of a Debye spectrum with the same mean frequency, and can lie far from the usual one, which rests on the sound waves.", "The dispersion's lines are in the reciprocal axes of the conventional cell, and run from Γ up to the wave that doubles the primitive cell. A point with * is interpolated, which is least sure for the lowest branches, and can make a real mode imaginary. At ζ = 0 the longitudinal modes have their shift for that direction. On a superlattice under 10 Å across, a low mode with * can be off by half or more, as one was in our test of HfVGe.", "Wavevectors q are in the reciprocal axes of the conventional cell.", "The remaining notes are on the crystal's structure and ground state.", "In our tests on oxides, the gap in r²SCAN with a U missed measured ones by 0.5 eV on average, and was about as often too wide as too narrow.", "r²SCAN+U can choose the wrong magnetic order, or give one to a crystal that really has none."], "values": {"has_imaginary_modes": false, "highest_frequency_cm-1": 1320, "optical_frequencies_at_gamma_cm-1": [189, 204, 234, 236, 258, 291, 292, 310, 336, 355, 357, 425, 446, 463, 500, 630, 637, 649, 675, 703, 725, 926, 941, 1197, 1198, 1227, 1274], "highest_longitudinal_frequency_at_gamma_cm-1": 1316, "frequencies_at_zone_boundary_cm-1": {"q = (0, 0, 1/2)": [111, 111, 159, 159, 216, 216, 246, 246, 301, 301, 326, 326, 351, 351, 449, 449, 494, 494, 636, 636, 658, 658, 750, 750, 934, 934, 1197, 1197, 1255, 1255], "q = (1, 0, 1/2)": [136, 136, 168, 168, 222, 222, 273, 273, 296, 296, 320, 320, 354, 354, 454, 454, 464, 464, 632, 632, 651, 651, 713, 713, 937, 937, 1211, 1211, 1298, 1298], "q = (1, 0, 0)": [148, 148, 159, 200, 200, 241, 264, 284, 293, 308, 317, 323, 363, 382, 409, 423, 460, 529, 630, 635, 636, 651, 702, 732, 932, 944, 1195, 1230, 1248, 1311], "q = (1/2, 1/2, 1/2)": [158, 169, 189, 197, 201, 244, 247, 264, 268, 308, 320, 336, 355, 364, 392, 425, 463, 480, 601, 634, 657, 687, 706, 718, 935, 945, 1222, 1253, 1258, 1320], "q = (1/2, 1/2, 0)": [163, 163, 200, 209, 228, 230, 244, 249, 270, 298, 319, 332, 366, 385, 406, 411, 444, 465, 614, 632, 665, 688, 709, 714, 938, 941, 1222, 1246, 1280, 1303]}, "dispersion_cm-1": {"(ζ, 0, 0)": {"ζ = 0": [0, 0, 0, 189, 204, 234, 237, 262, 291, 296, 310, 355, 357, 360, 425, 446, 500, 504, 630, 637, 649, 683, 713, 725, 926, 941, 1197, 1198, 1274, 1305], "ζ = 1/2*": [107, 132, 187, 194, 204, 217, 231, 256, 292, 308, 313, 336, 354, 355, 449, 458, 462, 506, 628, 636, 649, 662, 707, 732, 935, 937, 1195, 1212, 1261, 1308], "ζ = 1": [148, 148, 159, 200, 200, 241, 264, 284, 293, 308, 317, 323, 363, 382, 409, 423, 460, 529, 630, 635, 636, 651, 702, 732, 932, 944, 1195, 1230, 1248, 1311]}, "(0, ζ, 0)": {"ζ = 0": [0, 0, 0, 189, 208, 236, 238, 258, 291, 292, 310, 336, 357, 366, 425, 446, 463, 544, 630, 637, 662, 675, 703, 725, 926, 942, 1197, 1227, 1274, 1316], "ζ = 1/2*": [133, 168, 188, 190, 216, 241, 245, 273, 275, 301, 315, 347, 358, 360, 384, 417, 467, 475, 606, 645, 649, 685, 704, 718, 933, 948, 1220, 1256, 1280, 1298], "ζ = 1": [148, 148, 159, 200, 200, 241, 264, 284, 293, 308, 317, 323, 363, 382, 409, 423, 460, 529, 630, 635, 636, 651, 702, 732, 932, 944, 1195, 1230, 1248, 1311]}, "(0, 0, ζ)": {"ζ = 0": [0, 0, 0, 189, 204, 234, 246, 271, 291, 307, 310, 344, 355, 357, 425, 446, 494, 500, 630, 637, 649, 676, 725, 751, 926, 941, 1197, 1198, 1238, 1274], "ζ = 1/4*": [59, 75, 123, 161, 225, 229, 245, 248, 295, 305, 322, 336, 350, 359, 430, 452, 495, 496, 631, 642, 645, 672, 736, 753, 929, 939, 1196, 1197, 1243, 1268], "ζ = 1/2": [111, 111, 159, 159, 216, 216, 246, 246, 301, 301, 326, 326, 351, 351, 449, 449, 494, 494, 636, 636, 658, 658, 750, 750, 934, 934, 1197, 1197, 1255, 1255]}}, "density_of_states": {"bin_width_cm-1": 100, "percent_of_modes": [1, 11, 19, 17, 11, 1, 13, 7, 0, 7, 0, 1, 11, 2]}, "mean_frequency_cm-1": 542, "mean_frequency_by_element_cm-1": {"Mn": 271, "B": 881, "O": 519}, "debye_temperature_of_the_mean_frequency_K": 1040, "widest_gap_cm-1": 244, "branch_groups": [{"branches": 18, "range_cm-1": [0, 544], "kinetic_energy_percent": {"O": 60, "Mn": 32}}, {"branches": 4, "range_cm-1": [601, 689], "kinetic_energy_percent": {"O": 88}}, {"branches": 2, "range_cm-1": [702, 757], "kinetic_energy_percent": {"B": 62, "O": 36}}, {"branches": 2, "range_cm-1": [926, 948], "kinetic_energy_percent": {"O": 99}}, {"branches": 4, "range_cm-1": [1192, 1320], "kinetic_energy_percent": {"B": 74, "O": 26}}], "zero_point_energy_meV_per_atom": 100.8, "vibrational_free_energy_meV_per_atom": {"50 K": 101, "100 K": 100, "200 K": 95, "298 K": 85, "600 K": 22, "1000 K": -111}, "vibrational_entropy_J_per_K_mol_atoms": {"50 K": 0.3, "100 K": 2.2, "200 K": 7.7, "298 K": 13.0, "600 K": 25.9, "1000 K": 37.3}, "isochoric_heat_capacity_J_per_K_mol_atoms": {"50 K": 1.0, "100 K": 4.8, "200 K": 11.4, "298 K": 15.4, "600 K": 21.1, "1000 K": 23.3}, "isochoric_specific_heat_at_298_K_J_per_g_K": 0.676, "mean_on_site_force_constant_N_per_m": {"Mn": 300, "B": 594, "O": 334}, "rms_displacement_along_one_axis_at_298_K_Å": {"Mn": 0.062, "B": 0.069, "O": 0.074}, "rms_displacement_along_one_axis_at_0_K_Å": {"Mn": 0.038, "B": 0.051, "O": 0.053}, "rms_displacement_by_axis_at_298_K_Å": {"Mn": {"a": 0.066, "b": 0.056, "c": 0.07}, "B": {"a": 0.069, "b": 0.06, "c": 0.076}, "O": {"a": 0.072, "b": 0.065, "c": 0.085}}}, "structure": {"cell": {"a": 8.234, "b": 4.543, "c": 5.825, "beta": 122.88}, "sites": [["Mn", "4c", 0.25, 0.25, 0], ["B", "4e", 0, 0.2352, 0.25], ["O", "4e", 0, 0.5404, 0.25], ["O", "8f", 0.1507, 0.0871, 0.2653]], "relaxed_in": "r²SCAN+U (U = 1.7 eV on Mn)", "starting_structure": "a calculated one from the Materials Project"}, "ground_state": {"method": "r²SCAN+U", "program": "dft", "energy_above_hull_meV_per_atom": 0, "magnetic_order": "ferromagnetic"}, "notes_on_the_results": {"notes": ["The zone's boundary is listed only where a wave doubles the cell. The softest mode there has 45% of its kinetic energy on O, 44% on Mn and 11% on B, and moves the atoms mostly along a.", "The forces are those of its calculated ferromagnetic order at 0 K.", "The remaining notes are on the crystal's structure and ground state.", "The gap depends on the magnetic order: on the k-points of the final runs in r²SCAN+U, an order with opposed spins at +7.6 meV per Mn has a gap about 0.5 eV wider than the given order's."]}, "run_times": {"this_property": ["r²SCAN+U single point, 81 runs (spin-polarised): from 17 s (10 atoms, 576 k-points) to 54 s (20 atoms, 288 k-points) on 16 vCPUs (AMD EPYC), summing to 50 min.", "PBEsol+U single point, 6 runs (10 atoms, spin-polarised): from 5 s (100 k-points) to 38 s (480 k-points) on 4 vCPUs, summing to 70 s.", "PBEsol+U search for the lowest filling of the orbitals, 2 runs (10 atoms, 30 k-points, spin-polarised, light settings): 3 s each on 4 vCPUs.", "PBEsol+U relaxation (10 atoms, 200 k-points, spin-polarised, 7 steps): 18 s on 4 vCPUs (Intel Xeon 6975P-C).", "PBEsol+U single point with band energies, 3 runs (10 atoms, 400 k-points, spin-polarised): from 18 s (bands at 15 k-points) to 30 s (bands at 376 k-points) on 4 vCPUs, summing to 67 s.", "PBEsol+U DFPT permittivity and Born charges with their ground state (10 atoms, 400 k-points, 1,600-point k-mesh for the field's response in a reduced basis, 2,800-point k-mesh for the sum of the electric susceptibility, spin-polarised): 5.3 min on 16 vCPUs (AMD EPYC).", "phonopy, phonon spectrum and thermal properties from given force constants (10 atoms): 5 s on 4 vCPUs (Intel Xeon).", "phonopy, phonon density of states from given force constants (10 atoms): 3 s on 4 vCPUs (Intel Xeon).", "phonopy, phonon dispersion from given force constants (10 atoms): 1 s on 4 vCPUs (Intel Xeon).", "Together these used 15 vCPU-hours."]}}